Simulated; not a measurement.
{"formula": "CuAlTeS", "space_group": "Cc", "property": "point defect", "of": {"defect": "Si on Al's site"}, "method": {"name": "HSE06 supercell at one k-point, with the atoms held where r²SCAN left them after a search in PBEsol, and corrected for its size", "program": "VASP 6.6.1, with our DFT code for the band gap and the permittivities, and pydefect 0.10.1 for the correction"}, "notes": ["Charges from +1 to −3 were calculated, in a supercell of 48 atoms whose images lie 10.5 Å apart. There, at one mean-value k-point, away from Γ, VASP relaxed 17 defect structures with PBEsol, and then, with r²SCAN, the best at each charge that the defect held. A relaxation stops, often at its first step in the second functional, once it is predicted to gain under 4 meV more in the first or 8 meV in the second, and that gain is counted. One that runs out of steps may have up to 50 meV left. The size correction (after Kumagai and Oba) uses a static permittivity of 9.3 to 9.8 by axis.", "Only the nearest neighbours are listed, so longer bonds may be left out.", "The remaining notes are on the crystal's structure and ground state.", "r²SCAN puts Cu's and Ag's filled d levels too high, so such a compound's gap is typically 0.6 to 1.1 eV too narrow, and can close."], "caution": "Some of these results are doubtful; see the notes after them.", "values": {"host_band_gap_eV": 2.48, "stable_charges": [1, -1], "further_charges_may_be_stable": true, "transition_levels": [{"charges": "+1/-1", "above_valence_band_eV": 1.58, "below_conduction_band_eV": 0.9}]}, "structure": {"cell": {"a": 8.003, "b": 8.001, "c": 6.83, "beta": 124.73}, "sites": [["Cu", "4a", 0, 0.1511, 0], ["Al", "4a", 0.0449, 0.3941, 0.4986], ["Te", "4a", 0.148, 0.121, 0.7497], ["S", "4a", 0.15, 0.3788, 0.249]], "relaxed_in": "r²SCAN", "starting_structure": "a calculated one from the Open Quantum Materials Database"}, "ground_state": {"method": "r²SCAN", "program": "our DFT code", "energy_above_hull_meV_per_atom": 45, "magnetic_order": "none"}, "notes_on_the_results": {"notes": ["VASP then ran HSE06 on five of the defect's structures and on the perfect cell, with the atoms held. Those are the states that were stable in r²SCAN or might become so, and the hybrid hasn't tested any other charge. The valence-band top is the perfect cell's highest level, moved by r²SCAN's step from its k-point to the true top, and the gap of 2.5 eV is HSE06's by our DFT code. These values leave out spin–orbit coupling, which narrows the ground state's gap by 0.02 eV.", "As the Fermi level rises through the gap, the defect's charge goes from +1 to −1. (+1/−1) lies 1.58 eV above the valence-band top and 0.90 eV below the conduction-band bottom. It takes more than one electron at once, but there the charge 0 lies 0.03 eV higher, so near that a negative U isn't shown.", "Counting from the valence-band top, the study from r²SCAN's energies, in the same gap, has (+1/0) at 1.56 eV; (0/−1) at 1.57 eV.", "At a charge of +1, it has 2 S at 2.22 Å and 2 Te at 2.54 Å, where Al had 2 S at 2.30 Å and 2 Te at 2.61 Å. At a charge of −1, it has 1 S at 2.27 Å, 1 Cu at 2.46 Å, 2 Te at 2.59 to 2.62 Å and 1 Al at 2.64 Å, where Al had 2 S at 2.30 Å and 2 Te at 2.61 Å (of which 1 S is now 3.95 Å away), and lies 1.7 Å off the site.", "HSE06 often makes so wide a gap too narrow, by a few tenths of an eV or, in the widest, by over 2 eV, so levels may lie further from one edge or both than is given, and one just inside the true gap may be missed."], "on_the_method": {"known_error": "Twenty donors' levels were 0.13 eV from measured ones on average, but the eight deeper than 0.1 eV were 0.3 off and the worst 1.2."}}, "run_times": {"this_property": ["Our DFT code, r²SCAN single point (8 atoms, 60 k-points): 6 s on 4 vCPUs (AMD EPYC 9R45).", "Our DFT code, HSE06 single point with band energies (8 atoms, 60 k-points, bands at 2 k-points): 96 s on 16 vCPUs (Intel Xeon).", "Our DFT code, r²SCAN single point with band energies (8 atoms, 5×5×5 k-mesh, bands at 4 k-points): 8 s on 4 vCPUs (AMD EPYC 9R45).", "Our DFT code, r²SCAN DFPT Γ-point phonons, permittivity and Born charges with their ground state (8 atoms, 80 k-points, 288-point k-mesh for the density and further k-points of its own for the field's response): 86 s on 16 vCPUs (AMD EPYC).", "pydefect, finite-size charge corrections, 22 runs: 1 to 3 s each on 4 vCPUs (AMD EPYC), summing to 45 s.", "Its runs, timed or not, include those on the perfect crystal, and the semilocal search for the defect's structures."]}}